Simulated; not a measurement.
{"formula": "K2Ru(SO4)2·6H2O", "space_group": "P2_1/c", "property": "elastic stiffness", "method": {"name": "r²SCAN, from the stresses under strains of about 1% with the atoms relaxed, at 0 K", "program": "dft", "known_error": "In our tests of r²SCAN on semiconductors and insulators without moments, the bulk modulus was typically 6% from the measured one (167 crystals), and the shear modulus 4%, mostly too high (57)."}, "notes": ["The constants are the independent ones, in Voigt's notation, with x along a and y in the plane of a and b.", "The first three moduli are a polycrystal's, as Hill's means of Reuss's and Voigt's bounds, and they give the sound speeds and the Debye temperature. The hydrostatic bulk modulus is a single crystal's, in the limit of zero pressure. The minimum conductivity is Cahill's estimate of what vibrations alone would carry in the same solid fully disordered, at high temperature, and isn't the crystal's.", "An elastically stable crystal can still have unstable vibrations.", "The remaining notes are on the crystal's structure and ground state.", "The gap in r²SCAN is typically 20 to 30% too narrow, by our tests."], "values": {"bulk_modulus_GPa": 29.3, "shear_modulus_GPa": 11.2, "young_modulus_GPa": 29.9, "poisson_ratio": 0.33, "elastically_stable": true, "elastic_constants_GPa": {"C11": 41.4, "C12": 22.7, "C13": 22.2, "C22": 46.1, "C23": 19.4, "C33": 48.8, "C44": 10.6, "C55": 13.9, "C66": 9.5, "C15": -5.3, "C25": 1.1, "C35": 0.2, "C46": 0.1}, "density_g_per_cm3": 2.47, "hydrostatic_bulk_modulus_GPa": 29.2, "bulk_modulus_bounds_GPa": [29.2, 29.4], "shear_modulus_bounds_GPa": [10.8, 11.6], "universal_anisotropy_index": 0.36, "bulk_over_shear_modulus": 2.61, "young_moduli_along_x_y_z_GPa": [23.9, 31.3, 35.0], "linear_compressibilities_along_x_y_z_per_TPa": [13.3, 10.8, 10.1], "longitudinal_sound_speed_km_per_s": 4.23, "transverse_sound_speed_km_per_s": 2.13, "mean_sound_speed_km_per_s": 2.39, "debye_temperature_K": 326, "minimum_lattice_thermal_conductivity_W_per_m_K": 0.99}, "structure": {"cell": {"a": 6.142, "b": 12.257, "c": 8.863, "beta": 104.89}, "sites": [["K", "4e", 0.3531, 0.155, 0.6422], ["Ru", "2a", 0, 0, 0], ["H", "4e", 0.0026, 0.1918, 0.8623], ["H", "4e", 0.0683, 0.6028, 0.7692], ["H", "4e", 0.0951, 0.1222, 0.2569], ["H", "4e", 0.3237, 0.0871, 0.2209], ["H", "4e", 0.3314, 0.6478, 0.5283], ["H", "4e", 0.3514, 0.559, 0.4067], ["S", "4e", 0.2714, 0.6318, 0.0843], ["O", "4e", 0.041, 0.1186, 0.832], ["O", "4e", 0.0486, 0.6705, 0.1004], ["O", "4e", 0.1706, 0.1136, 0.1728], ["O", "4e", 0.2441, 0.57, 0.9375], ["O", "4e", 0.3173, 0.5688, 0.508], ["O", "4e", 0.379, 0.5599, 0.2173], ["O", "4e", 0.4217, 0.727, 0.085]], "relaxed_in": "r²SCAN", "starting_structure": "a calculated one from the Materials Project"}, "ground_state": {"method": "r²SCAN", "program": "dft", "energy_above_hull_meV_per_atom": 27, "magnetic_order": "none"}, "run_times": {"this_property": ["r²SCAN relaxation in a fixed cell for the elastic constants, 9 runs (62 atoms, 36 k-points): from 34 s (2 steps) to 2.4 min (7 steps) on 16 vCPUs, summing to 12 min."]}}